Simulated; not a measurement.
{"formula": "Rb3Np2PuTe6", "space_group": "P-31m", "property": "Mössbauer parameters", "of": {"nucleus": "237Np"}, "method": {"name": "r²SCAN+rVV10", "program": "dft", "known_error": "In our tests its isomer shifts missed 6 measured ones by 6 mm/s on average, of a range of 92."}, "notes": ["The parameters are for atoms at rest. They are calculated with harder PAW data than usual. Velocities are for the γ ray of 59.54 keV. The coupling is eQVzz, for the ground level's tabulated quadrupole moment Q of +3886 mb (Stone, IAEA, INDC(NDS)-0833, 2021).", "The isomer shift is against NpAl₂, from the density at the nucleus by a straight line that is fitted to the measured shifts of 6 sites. So few sites, of which only one is in a metal, make the known error itself unsure. The one of Np(VI) was missed by 16 mm/s when it was left out of the fit. We haven't compared this nucleus's calculated couplings with measured ones.", "Spin–orbit coupling is left out, which can move the gradients at and beside Np, Pu and Te. In our tests it moved some heavy elements' by next to nothing, and Bi's in Bi₂Se₃ by over half.", "The gradients are those of the magnetic state, whose order, uneven filling of the orbitals or slight distortion can give a site a gradient or an asymmetry that the structure's symmetry forbids.", "The remaining notes are on the crystal's structure and ground state.", "A partly filled 5f shell has several states in r²SCAN, and a calculation can end in one that is up to 0.1 eV per atom above the lowest, with another gap and another ranking of the magnetic orders.", "The ground state's moments on neptunium and plutonium are the spins alone, without the orbital moments that spin–orbit coupling brings. The real moments on neptunium and plutonium, and their order, may be quite different, or they may vanish.", "With moments on an open 5f shell, the gap in r²SCAN+rVV10 was typically one to two thirds of HSE06's in our tests, both without spin–orbit coupling, which may narrow them.", "r²SCAN+rVV10 can choose the wrong magnetic order, or give one to a crystal that really has none."], "caution": "The crystal's structure or ground state is in some doubt; see the notes after the results.", "structure": {"cell": {"a": 7.923, "c": 8.655}, "sites": [["Rb", "1a", 0, 0, 0], ["Rb", "2c", "1/3", "2/3", 0], ["Np", "2d", "1/3", "2/3", 0.5], ["Pu", "1b", 0, 0, 0.5], ["Te", "6k", 0.3326, 0, 0.2961]], "relaxed_in": "r²SCAN+rVV10", "starting_structure": "a calculated one from the Alexandria database"}, "values": {"sites": {"Np": {"isomer_shift_mm_per_s": 24, "quadrupole_coupling_mm_per_s": null}}}, "ground_state": {"method": "r²SCAN+rVV10", "program": "dft", "energy_above_hull_meV_per_atom": 31, "magnetic_order": "antiferromagnetic"}, "notes_on_the_results": {"notes": ["At Np the calculation gives a quadrupole coupling eQVzz of +7.58 mm/s, from Vzz = +3.87 at 48° to its shortest bond (to Te) and η = 0.13, with Vzz in 10²¹ V/m².", "No quadrupole coupling is given as a value, since the f shell may be partly filled, and this calculation can't be relied on for which of its orbitals are filled.", "No hyperfine field is given, since at Np it usually comes mostly from the 5f electrons' orbital moment, which needs spin–orbit coupling.", "The remaining notes are on the crystal's structure and ground state.", "In its magnetic order, a distortion strains the crystal by up to 0.6% and shifts atoms by up to 0.01 Å, which is averaged out in the structure that is given.", "The ground state's band edges weren't searched for again with spin–orbit coupling, so its gap with that may be too wide."]}, "run_times": {"this_property": ["r²SCAN+rVV10 single point with electric field gradients (24 atoms, 48 k-points, spin-polarised, 800 eV cutoff): 34 min on 32 vCPUs (Intel Xeon)."]}}